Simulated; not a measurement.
{"material": "PdTe₂ on AlN(000-1)", "family": "contacts to nitride semiconductors", "design": {"semiconductor": "AlN", "face": "(000-1)", "contact": "PdTe2"}, "name": "PdTe₂ on AlN(000-1)", "semiconductor": "AlN", "semiconductor_face": "(000-1)", "contact": "PdTe2", "contact_structure": "relaxed from COD 2004955", "contact_space_group": "P-3m1", "spin": "none, so any magnetic order is left out", "terminating_element": null, "segregated_element": null, "method": "Periodic cells of alternating semiconductor and contact, each with two interfaces and its own orientation of the contact, which takes the strain. The learned potential PET-MAD chose each cell's endings and arrangement. Our DFT code then relaxed all but the semiconductor's middle in r²SCAN (PAW, 480 eV). A barrier joins r²SCAN's Fermi level to the bulk's HSE06 band edges through the electrostatic potential in that middle, with spin–orbit coupling in the valence edge. It is the named face's, and the interface energy is the mean of that face's and the opposite one's. The interface energy is against the bulk semiconductor and the strained contact, whose strain energy is the learned potential's, at the chemical potentials given, which are in the middle of any range that is left free, and against the pure element for any added atoms. That with no reservoir has each cell at the potentials that favour it least, of those that the two crystals allow. A relaxation has settled once its forces are under 0.12 eV/Å and the next step promises under 0.03 eV, or once they are under 0.35 eV/Å and two steps have gained under 0.03 eV.", "check_against_measurements": {"summary": "This method failed its comparison with measurements on such contacts. Against published electron barriers of 13 contacts on GaN and AlN, it was 1.16 eV off (root mean square), though studies of n-type and p-type layers differ by more than that among themselves. Within one study, the difference between two contacts was 1.00 eV off, which is worse than the 0.42 eV of predicting none. AlGaN₂, BN, most compounds and interface energies are unchecked. That comparison came before the search was made to favour stoichiometric faces, and a rerun of most of its cases was still worse than predicting none. The calculated gaps of GaN and AlN are 3.15 and 5.61 eV, against a measured 3.43 (Liu et al., MRS Proceedings) and 6.02 (Physical Review B 82, 075208, 2010). So these values are this method's, and aren't known to be a real contact's.", "properties": {}}, "notes": ["with one cell, the barrier is that of the arrangement found, and another search could give a different one", "on this polar face the barrier is rough, as the potential's slope in the semiconductor's middle is followed in a straight line to the face", "every interface is clean and at 0 K; the search lets the outer 3 to 4 Å of each crystal mix, which for a reactive metal can take up most or all of the contact, as that may be only 11 Å thick", "the search is short and can miss the lowest arrangement, and the barriers have no image lowering or band bending", "the k-mesh is shifted to leave out the zone's centre, so states at a band's very edge aren't sampled; a negative barrier means that the Fermi level lies in the band, and its size is rough", "VASP supplied the band edges' small steps from the k-mesh to the true extrema, and the spin–orbit shift", "in choosing the cells, any more or less N than a stoichiometric face has was priced at whichever end of the semiconductor's range of chemical potentials favours it least", "the search could add or remove outer atoms, so the element that meets the contact needn't be the one that usually ends this face"], "electron_barrier_eV": 2.82, "hole_barrier_eV": 2.79, "hse06_band_gap_eV": 5.61, "interface_energy_J_per_m2": 1.81, "interface_energy_with_no_reservoir_J_per_m2": 1.81, "values_are": "means over the cells", "cells_without_a_result": 0, "barrier_standard_error_eV": 0.27, "barrier_standard_error_is": "from the 0.27 eV by which such a contact's cells usually scatter", "chemical_potentials_against_the_elements_eV": {"Al": -1.63, "N": -1.63, "Pd": -0.51, "Te": -0.25}, "cells": [{"contact_face": "(0001)", "contact_strains_percent": [0.9, 0.9], "area_angstrom2": 58.5, "formula": "Al63N63Pd10Te20", "electron_barrier_eV": 2.82, "hole_barrier_eV": 2.79, "interface_energy_J_per_m2": 1.81, "rough_electron_barrier_at_the_opposite_face_eV": 1.61, "k_mesh": [4, 4, 1], "largest_force_eV_per_angstrom": 0.105, "relaxation_settled": true, "thickest_mixed_layer_angstrom": 0.0, "contact_atoms": 30, "contact_atoms_over_3.6_angstrom_from_the_semiconductors": 17, "structure_from_the_learned_potential": {"lattice_angstrom": [[6.212, 5.38, 0.0], [-7.765, 2.69, 0.0], [2.857, 1.954, 37.171]], "species": ["Te", "Te", "Te", "Pd", "Te", "Pd", "Al", "Al", "Al", "Al", "Al", "Al", "Al", "N", "N", "N", "N", "N", "N", "N", "Al", "Al", "Al", "Al", "Al", "Al", "Al", "N", "N", "N", "N", "N", "N", "N", "Al", "Al", "Al", "Al", "Al", "Al", "Al", "N", "N", "N", "N", "N", "N", "N", "Al", "Al", "Al", "Al", "Al", "Al", "Al", "N", "N", "N", "N", "N", "N", "N", "Al", "Al", "Al", "Al", "Al", "Al", "Al", "N", "N", "N", "N", "N", "N", "N", "Al", "Al", "Al", "Al", "Al", "Al", "Al", "N", "N", "N", "N", "N", "N", "N", "Al", "Al", "Al", "Al", "Al", "Al", "Al", "N", "N", "N", "N", "N", "N", "N", "Al", "Al", "Al", "Al", "Al", "Al", "Al", "N", "N", "N", "N", "N", "N", "N", "Al", "Al", "Al", "Al", "Al", "Al", "Al", "N", "N", "N", "N", "N", "N", "N", "Pd", "Te", "Te", "Te", "Pd", "Pd", "Te", "Te", "Te", "Te", "Pd", "Te", "Te", "Te", "Te", "Te", "Pd", "Pd", "Pd", "Pd", "Te", "Te", "Te", "Te"], "cartesian_positions_angstrom": [[1.48, 2.985, -12.89], [-7.575, 2.646, -12.878], [-2.568, 4.63, -12.829], [-1.099, 2.335, -12.814], [2.757, 6.486, -12.746], [-4.965, 3.329, -12.766], [-1.547, 2.681, -10.318], [-4.655, 2.698, -10.297], [1.566, 2.707, -10.263], [-3.07, 5.331, -10.257], [3.094, 5.446, -10.234], [0.012, 0.007, -10.224], [-0.011, 5.378, -9.68], [3.139, 3.612, -9.746], [-6.198, 3.602, -9.669], [-1.54, 0.901, -9.668], [-3.096, 3.547, -9.656], [-0.006, 3.556, -9.644], [-1.584, 6.293, -9.628], [1.55, 6.309, -9.607], [3.11, 3.589, -7.774], [-6.197, 3.587, -7.746], [-1.55, 0.902, -7.747], [-3.104, 3.578, -7.744], [-0.007, 3.515, -7.701], [-1.612, 6.312, -7.687], [1.602, 6.314, -7.68], [-0.006, 5.374, -7.284], [1.572, 2.688, -7.183], [3.123, 5.368, -7.179], [-3.126, 5.372, -7.178], [0.004, 0.023, -7.167], [-1.567, 2.678, -7.155], [-4.655, 2.706, -7.151], [-4.659, 2.699, -5.244], [-3.115, 5.374, -5.256], [-1.56, 2.685, -5.246], [-0.001, 5.376, -5.277], [0.003, 0.011, -5.251], [1.564, 2.689, -5.259], [3.115, 5.372, -5.256], [-6.212, 3.591, -4.685], [3.107, 3.586, -4.687], [-3.105, 3.587, -4.683], [-1.55, 6.273, -4.715], [-1.554, 0.894, -4.685], [0.002, 3.59, -4.712], [1.549, 6.27, -4.714], [-6.212, 3.586, -2.781], [3.106, 3.586, -2.781], [-3.106, 3.586, -2.781], [-1.553, 6.276, -2.781], [-1.553, 0.897, -2.781], [0.0, 3.586, -2.781], [1.553, 6.276, -2.781], [-4.659, 2.69, -2.193], [-3.106, 5.38, -2.193], [-1.553, 2.69, -2.193], [0.0, 5.38, -2.193], [0.0, 0.0, -2.193], [1.553, 2.69, -2.193], [3.106, 5.38, -2.193], [-4.659, 2.69, -0.294], [-3.106, 5.38, -0.294], [-1.553, 2.69, -0.294], [0.0, 5.38, -0.294], [0.0, 0.0, -0.294], [1.553, 2.69, -0.294], [3.106, 5.38, -0.294], [-6.212, 3.586, 0.294], [3.106, 3.586, 0.294], [-3.106, 3.586, 0.294], [-1.553, 6.276, 0.294], [-1.553, 0.897, 0.294], [0.0, 3.586, 0.294], [1.553, 6.276, 0.294], [-6.212, 3.586, 2.193], [3.106, 3.586, 2.193], [-3.106, 3.586, 2.193], [-1.553, 6.276, 2.193], [-1.553, 0.897, 2.193], [0.0, 3.586, 2.193], [1.553, 6.276, 2.193], [-4.659, 2.69, 2.781], [-3.106, 5.38, 2.781], [-1.553, 2.69, 2.781], [0.0, 5.38, 2.781], [0.0, 0.0, 2.781], [1.553, 2.69, 2.781], [3.106, 5.38, 2.781], [-4.657, 2.69, 4.677], [-3.106, 5.379, 4.678], [-1.55, 2.689, 4.676], [0.001, 5.38, 4.679], [-0.0, 0.0, 4.68], [1.555, 2.69, 4.671], [3.107, 5.38, 4.682], [-6.21, 3.591, 5.275], [3.102, 3.582, 5.283], [-3.104, 3.584, 5.277], [-1.556, 6.274, 5.275], [-1.553, 0.899, 5.279], [0.005, 3.582, 5.277], [1.553, 6.278, 5.275], [-6.214, 3.59, 7.162], [0.004, 3.589, 7.164], [-3.104, 3.586, 7.166], [1.554, 6.275, 7.168], [-1.556, 6.272, 7.169], [-1.55, 0.898, 7.174], [3.104, 3.586, 7.176], [0.001, 5.374, 7.754], [-7.756, 2.691, 7.755], [3.107, 5.376, 7.763], [-4.664, 2.7, 7.771], [-3.115, 5.369, 7.779], [-1.543, 2.702, 7.781], [1.549, 2.686, 7.823], [0.002, 5.43, 9.643], [6.171, 5.348, 9.644], [-4.663, 2.651, 9.652], [3.11, 5.418, 9.663], [-1.537, 2.666, 9.671], [-3.076, 5.369, 9.672], [1.559, 2.696, 9.713], [-1.539, 0.898, 10.188], [-1.557, 6.267, 10.191], [1.552, 6.271, 10.194], [-3.112, 3.553, 10.242], [3.126, 3.594, 10.245], [-6.231, 3.567, 10.283], [0.01, 3.628, 10.299], [-1.501, 0.905, 12.353], [-6.487, 3.283, 12.37], [3.372, 3.75, 12.378], [-3.092, 3.131, 12.381], [-1.635, 6.242, 12.372], [1.564, 6.327, 12.374], [0.019, 4.072, 12.391], [-1.544, 1.252, 14.986], [-1.794, 5.783, 15.005], [1.844, 6.473, 15.039], [-3.027, 3.407, 15.411], [3.184, 2.854, 15.535], [4.112, 4.583, 18.346], [0.213, 5.921, 18.346], [1.038, 1.902, 18.307], [-2.89, 3.265, 18.308], [2.539, 6.372, 19.634], [-1.309, 7.715, 19.659], [-0.543, 3.679, 19.651], [-4.43, 5.054, 19.692], [-1.333, 1.428, 20.914], [-5.182, 2.806, 20.96], [1.765, 4.157, 21.041], [-2.082, 5.459, 21.027]]}, "structure_relaxed_in_r2scan": {"lattice_angstrom": [[6.212, 5.38, 0.0], [-7.765, 2.69, 0.0], [2.9, 1.843, 36.917]], "species": ["Te", "Te", "Te", "Pd", "Te", "Pd", "Al", "Al", "Al", "Al", "Al", "Al", "Al", "N", "N", "N", "N", "N", "N", "N", "Al", "Al", "Al", "Al", "Al", "Al", "Al", "N", "N", "N", "N", "N", "N", "N", "Al", "Al", "Al", "Al", "Al", "Al", "Al", "N", "N", "N", "N", "N", "N", "N", "Al", "Al", "Al", "Al", "Al", "Al", "Al", "N", "N", "N", "N", "N", "N", "N", "Al", "Al", "Al", "Al", "Al", "Al", "Al", "N", "N", "N", "N", "N", "N", "N", "Al", "Al", "Al", "Al", "Al", "Al", "Al", "N", "N", "N", "N", "N", "N", "N", "Al", "Al", "Al", "Al", "Al", "Al", "Al", "N", "N", "N", "N", "N", "N", "N", "Al", "Al", "Al", "Al", "Al", "Al", "Al", "N", "N", "N", "N", "N", "N", "N", "Al", "Al", "Al", "Al", "Al", "Al", "Al", "N", "N", "N", "N", "N", "N", "N", "Pd", "Te", "Te", "Te", "Pd", "Pd", "Te", "Te", "Te", "Te", "Pd", "Te", "Te", "Te", "Te", "Te", "Pd", "Pd", "Pd", "Pd", "Te", "Te", "Te", "Te"], "cartesian_positions_angstrom": [[1.471, 2.952, -12.913], [-7.466, 2.637, -12.876], [-2.416, 4.756, -12.766], [-1.093, 2.318, -12.816], [2.775, 6.444, -12.727], [-4.844, 3.349, -12.77], [-1.552, 2.673, -10.375], [-4.653, 2.706, -10.352], [1.566, 2.702, -10.288], [-3.07, 5.328, -10.274], [3.097, 5.446, -10.262], [0.018, 0.014, -10.235], [-0.026, 5.376, -9.95], [3.138, 3.611, -9.739], [-6.196, 3.606, -9.661], [-1.537, 0.9, -9.66], [-3.097, 3.545, -9.654], [-0.007, 3.568, -9.656], [-1.575, 6.296, -9.618], [1.523, 6.296, -9.629], [3.114, 3.593, -7.798], [-6.198, 3.591, -7.763], [-1.547, 0.905, -7.765], [-3.104, 3.571, -7.767], [-0.007, 3.555, -7.739], [-1.579, 6.294, -7.713], [1.561, 6.296, -7.723], [-0.007, 5.373, -7.193], [1.566, 2.697, -7.183], [3.111, 5.378, -7.183], [-3.12, 5.373, -7.177], [0.005, 0.015, -7.162], [-1.556, 2.684, -7.155], [-4.658, 2.696, -7.152], [-4.659, 2.694, -5.259], [-3.113, 5.377, -5.27], [-1.555, 2.688, -5.26], [-0.001, 5.376, -5.274], [0.002, 0.008, -5.262], [1.56, 2.692, -5.274], [3.109, 5.376, -5.272], [-6.211, 3.592, -4.681], [3.107, 3.588, -4.683], [-3.105, 3.588, -4.679], [-1.553, 6.276, -4.693], [-1.555, 0.895, -4.681], [0.003, 3.586, -4.689], [1.552, 6.273, -4.691], [-6.212, 3.586, -2.781], [3.106, 3.586, -2.781], [-3.106, 3.586, -2.781], [-1.553, 6.276, -2.781], [-1.553, 0.897, -2.781], [0.0, 3.586, -2.781], [1.553, 6.276, -2.781], [-4.659, 2.69, -2.193], [-3.106, 5.38, -2.193], [-1.553, 2.69, -2.193], [0.0, 5.38, -2.193], [0.0, 0.0, -2.193], [1.553, 2.69, -2.193], [3.106, 5.38, -2.193], [-4.659, 2.69, -0.294], [-3.106, 5.38, -0.294], [-1.553, 2.69, -0.294], [0.0, 5.38, -0.294], [0.0, 0.0, -0.294], [1.553, 2.69, -0.294], [3.106, 5.38, -0.294], [-6.212, 3.586, 0.294], [3.106, 3.586, 0.294], [-3.106, 3.586, 0.294], [-1.553, 6.276, 0.294], [-1.553, 0.897, 0.294], [0.0, 3.586, 0.294], [1.553, 6.276, 0.294], [-6.212, 3.586, 2.193], [3.106, 3.586, 2.193], [-3.106, 3.586, 2.193], [-1.553, 6.276, 2.193], [-1.553, 0.897, 2.193], [0.0, 3.586, 2.193], [1.553, 6.276, 2.193], [-4.659, 2.69, 2.781], [-3.106, 5.38, 2.781], [-1.553, 2.69, 2.781], [0.0, 5.38, 2.781], [0.0, 0.0, 2.781], [1.553, 2.69, 2.781], [3.106, 5.38, 2.781], [-4.658, 2.691, 4.683], [-3.108, 5.379, 4.686], [-1.552, 2.689, 4.683], [-0.0, 5.382, 4.688], [-0.002, 0.001, 4.688], [1.555, 2.691, 4.676], [3.105, 5.381, 4.691], [-6.209, 3.594, 5.262], [3.101, 3.583, 5.27], [-3.103, 3.584, 5.265], [-1.557, 6.275, 5.262], [-1.553, 0.901, 5.268], [0.005, 3.583, 5.263], [1.552, 6.282, 5.264], [-6.213, 3.594, 7.161], [0.004, 3.589, 7.162], [-3.104, 3.586, 7.169], [1.554, 6.279, 7.173], [-1.558, 6.272, 7.169], [-1.55, 0.902, 7.179], [3.103, 3.586, 7.178], [0.0, 5.374, 7.724], [-7.754, 2.692, 7.721], [3.107, 5.378, 7.734], [-4.667, 2.704, 7.75], [-3.115, 5.369, 7.746], [-1.541, 2.706, 7.761], [1.545, 2.69, 7.799], [-0.0, 5.432, 9.625], [6.174, 5.353, 9.624], [-4.663, 2.665, 9.656], [3.11, 5.41, 9.652], [-1.541, 2.676, 9.674], [-3.076, 5.36, 9.657], [1.559, 2.703, 9.708], [-1.541, 0.898, 10.13], [-1.558, 6.273, 10.13], [1.552, 6.276, 10.137], [-3.11, 3.553, 10.214], [3.134, 3.592, 10.199], [-6.243, 3.575, 10.256], [0.013, 3.642, 10.277], [-1.485, 0.878, 12.291], [-6.554, 3.359, 12.369], [3.449, 3.668, 12.363], [-3.103, 3.087, 12.42], [-1.647, 6.298, 12.325], [1.544, 6.331, 12.305], [0.062, 4.127, 12.379], [-1.457, 1.304, 14.896], [-1.954, 5.867, 14.95], [1.901, 6.392, 14.962], [-3.07, 3.418, 15.325], [2.944, 2.699, 15.402], [4.181, 4.577, 18.117], [0.273, 5.91, 18.072], [1.108, 1.857, 18.105], [-2.812, 3.258, 18.094], [2.619, 6.368, 19.413], [-1.241, 7.684, 19.452], [-0.456, 3.67, 19.414], [-4.349, 5.042, 19.479], [-1.249, 1.433, 20.7], [-5.128, 2.795, 20.744], [1.837, 4.152, 20.812], [-1.98, 5.427, 20.817]]}}], "run_times": ["structure search with the learned potential PET-MAD, 2 runs (156 to 182 atoms): 486 to 688 s each on 16 vCPUs (Intel Xeon).", "r²SCAN relaxation in our DFT code (156 atoms): 229 s on 16 vCPUs (Intel Xeon).", "r²SCAN single point in our DFT code (156 atoms): 443 s on 16 vCPUs (Intel Xeon)."]}